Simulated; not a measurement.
{"formula": "K3FeF6", "space_group": "Fm-3m", "property": "magnetic ground state among collinear orders", "method": {"name": "r²SCAN+U (U = 2.5 eV on Fe)", "program": "dft", "known_error": "On oxides and halides with a U in our tests, it told rightly whether a magnet has a net moment or is an antiferromagnet in 158 of 184, missed measured ordered moments by 0.3 μB on average, and gave an order to 10 of 11 that really have none. Its competing phases and elements may have used one too. Put on one zero, their energies agreed within 0.13 meV per atom in nine of ten, but about one magnetic run in fifty ended in another state."}, "notes": ["The moments are spins alone, and a site's is that within a sphere whose radius is about 0.4 of its atom's shortest bond.", "In our tests on five chlorides and bromides, the gap in r²SCAN with a U was up to 1.5 eV too narrow. We have tested no fluoride, whose gap may be several eV too narrow."], "caution": "Some of these results are doubtful; see the notes after them.", "values": {"magnetic_order": "antiferromagnetic", "kind_of_order_is_decided_in_this_method": false, "net_moment_μB_per_formula_unit": 0.0, "site_moments_μB": {"Fe": [4.09, -4.09], "F": [0.09, -0.09]}, "list_of_orders": [{"order": "the ground state's order (spins opposed in half of the Fe–Fe pairs at 6.21 Å)", "energy_meV_per_magnetic_atom": -0.3}, {"order": "spins opposed in 2/3 of the Fe–Fe pairs at 6.21 Å", "energy_meV_per_magnetic_atom": -0.1}, {"order": "parallel spins", "energy_meV_per_magnetic_atom": 0}, {"order": "no moments", "energy_meV_per_magnetic_atom": 3409}]}, "structure": {"cell": {"a": 8.787}, "sites": [["K", "4a", 0, 0, 0], ["K", "8c", 0.25, 0.25, 0.25], ["Fe", "4b", 0.5, 0.5, 0.5], ["F", "24e", 0.28, 0, 0]], "relaxed_in": "r²SCAN+U (U = 2.5 eV on Fe)", "starting_structure": "a calculated one from the Materials Cloud three-dimensional crystals database, as copied in the data set Massive Atomic Diversity"}, "ground_state": {"method": "r²SCAN+U", "program": "dft", "energy_above_hull_meV_per_atom": 34}, "notes_on_the_results": {"notes": ["By their coarse meshes of k-points, the list's energies can be several meV off.", "The lowest orders that were compared lie within 1 meV per magnetic atom of each other, so in this method the crystal would order only below about 10 K, if at all, unless other pairs of spins couple more strongly.", "The crystal lies 34 meV per atom above another structure of this formula, one built by analogy with a form of Na₃FeF₆, in space group P2_1/c.", "The magnetic order is undecided, since the lowest states are too close to rank with confidence. One of them has a net moment of 5.0 μB per formula unit, and the values are for another. Spins are opposed in half of the Fe–Fe pairs at 6.21 Å and in all at 8.79 Å. The spins form alternating (111) layers, 5.1 Å apart. With its spins parallel, the net moment is 5.00 μB per formula unit, which counts the spin outside the spheres too.", "This is the lowest state found from four collinear starts. The list's distances and energies, per Fe, are from rougher runs with fewer k-points, on the structure relaxed from parallel spins. With the full k-points, and relaxed only where that promised a gain, this state lies 0.3 meV per Fe below parallel spins. Relaxing this order promised next to no gain, so its structure is the one to which the parallel start relaxed. The gap depends on the order: in r²SCAN+U and on the same k-points, another state, with a net moment of 5.0 μB per formula unit, has a gap that is 0.13 eV narrower. In the list, the state at +3409 is a metal."]}}